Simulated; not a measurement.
{"formula": "K2Ca6Si4O15", "space_group": "P2/c", "property": "point defect", "of": {"defect": "K vacancy"}, "method": {"name": "HSE06 supercell at one k-point, with the atoms held where r²SCAN left them after a search in PBEsol, and corrected for its size", "program": "VASP 6.6.1, with our DFT code for the band gap and the permittivities, and pydefect 0.10.1 for the correction", "known_error": "This sort of defect wasn't checked systematically, but donors' levels deeper than 0.1 eV were 0.3 eV from measured ones on average, and anion vacancies' 0.5 eV; it binds localised holes less deeply than our study in r²SCAN, by up to 2 eV in the widest gaps."}, "notes": ["Charges from +1 to −1 were calculated, in a supercell of 108 atoms whose images lie 9.2 Å apart. There, at one mean-value k-point, away from Γ, VASP relaxed five defect structures with PBEsol, and then, with r²SCAN, the best at each charge that the defect held. A relaxation stops, often at its first step in the second functional, once it is predicted to gain under 4 meV more in the first or 8 meV in the second, and that gain is counted. One that runs out of steps may have up to 50 meV left. The size correction (after Kumagai and Oba) uses a static permittivity of 8.8 to 10.5 by axis.", "The remaining notes are on the crystal's structure and ground state.", "The gap in r²SCAN is typically 20 to 30% too narrow, by our tests."], "caution": "Some of these results are doubtful; see the notes after them.", "structure": {"cell": {"a": 7.381, "b": 5.544, "c": 17.156, "beta": 90.33}, "sites": [["K", "4g", 0.0265, 0.2474, 0.417], ["Ca", "2e", 0, 0.7034, 0.25], ["Ca", "2f", 0.5, 0.6505, 0.25], ["Ca", "4g", 0.2455, 0.261, 0.5909], ["Ca", "4g", 0.4898, 0.2342, 0.4194], ["Si", "4g", 0.2241, 0.2114, 0.2369], ["Si", "4g", 0.2673, 0.2492, 0.9341], ["O", "2e", 0, 0.2574, 0.25], ["O", "4g", 0.0726, 0.252, 0.8876], ["O", "4g", 0.2464, 0.072, 0.7156], ["O", "4g", 0.2751, 0.0256, 0.9979], ["O", "4g", 0.2732, 0.3903, 0.1646], ["O", "4g", 0.2935, 0.4937, 0.9867], ["O", "4g", 0.3224, 0.3141, 0.3129], ["O", "4g", 0.4473, 0.2075, 0.8806]], "relaxed_in": "r²SCAN", "starting_structure": "a calculated one from the Open Quantum Materials Database"}, "values": {"host_band_gap_eV": 6.66, "stable_charges": [0, -1], "further_charges_may_be_stable": true, "transition_levels": [{"charges": "0/-1", "above_valence_band_eV": 0.73, "below_conduction_band_eV": 5.93}]}, "ground_state": {"method": "r²SCAN", "program": "our DFT code", "energy_above_hull_meV_per_atom": 0, "magnetic_order": "none"}, "notes_on_the_results": {"notes": ["VASP then ran HSE06 on two of the defect's structures and on the perfect cell, with the atoms held. Those are the states that were stable in r²SCAN or might become so, and the hybrid hasn't tested any other charge. The valence-band top is the perfect cell's highest level, moved by r²SCAN's step from its k-point to the true top, and the gap of 6.7 eV is HSE06's by our DFT code.", "As the Fermi level rises through the gap, the defect's charge goes from 0 to −1. (0/−1) lies 0.73 eV above the valence-band top and 5.93 eV below the conduction-band bottom. No positive state was found to be stable in the gap (but no starting structure put a second hole into the first one's distortion).", "Counting from the valence-band top, the study from r²SCAN's energies, in the same gap, has (0/−1) at 1.51 eV. That study's energy at a charge of 0 isn't plain r²SCAN's, whose self-interaction tends to spread a carrier. The trapped hole's energy is taken from its orbital, as calculated in the same structure without that carrier.", "At a charge of −1, its 9 nearest O (at first 2.71 to 3.20 Å away) move about 0.05 Å outwards, and its 2 nearest Si (at first 3.22 to 3.29 Å away) move by under 0.05 Å on average. At a charge of 0, with one unpaired electron and 62% of the atoms' spin on one O, its 9 nearest O (at first 2.71 to 3.20 Å away) move about 0.05 Å outwards, and its 2 nearest Si (at first 3.22 to 3.29 Å away) move about 0.05 Å inwards.", "With self-interaction taken out, the study in r²SCAN traps a hole 1.51 eV from the valence-band top, at a charge of 0. Methods can differ by half an eV or more on such a carrier, even on one structure.", "HSE06 often makes so wide a gap too narrow, by a few tenths of an eV or, in the widest, by over 2 eV, so levels may lie further from one edge or both than is given, and one just inside the true gap may be missed."]}, "run_times": {"this_property": ["Our DFT code, r²SCAN single point (54 atoms, 12 k-points): 25 s on 4 vCPUs (AMD EPYC).", "Our DFT code, HSE06 single point with band energies (54 atoms, 8 k-points, bands at 3 k-points): 7.2 min on 16 vCPUs (AMD EPYC).", "Our DFT code, r²SCAN single point with band energies (54 atoms, 24 k-points, bands at 4 k-points): 17 s on 16 vCPUs (AMD EPYC).", "Our DFT code, r²SCAN DFPT Γ-point phonons, permittivity and Born charges with their ground state (54 atoms, 12 k-points, further k-points of its own for the field's response): 3.1 min on 16 vCPUs (AMD EPYC).", "pydefect, finite-size charge corrections, 15 runs: 2 to 5 s each on 4 vCPUs, summing to 51 s.", "Its runs, timed or not, include those on the perfect crystal, and the semilocal search for the defect's structures."]}}